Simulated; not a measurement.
{"material": "OsB₂ on SiGe(001)", "family": "metallic compounds on silicon and germanium", "design": {"semiconductor": "SiGe", "face": "(001)", "contact": "OsB2"}, "name": "OsB₂ on SiGe(001)", "semiconductor": "SiGe", "semiconductor_face": "(001)", "contact": "OsB2", "contact_structure": "relaxed from COD 1510804", "contact_space_group": "Pmmn", "spin": "none, so any magnetic order is left out", "terminating_element": null, "segregated_element": null, "method": "Periodic cells of alternating semiconductor and contact, each with two interfaces and its own orientation of the contact, which takes the strain. The learned potential PET-MAD chose each cell's endings and arrangement. Our DFT code then relaxed all but the semiconductor's middle in r²SCAN (PAW, 480 eV). A barrier joins r²SCAN's Fermi level to the bulk's HSE06 band edges through the electrostatic potential in that middle, with spin–orbit coupling in the valence edge. It and the interface energy are means of the cell's two interfaces. The interface energy is against the bulk semiconductor and the strained contact, whose strain energy is the learned potential's, at the chemical potentials given, which are in the middle of any range that is left free, and against the pure element for any added atoms. That with no reservoir has each cell at the potentials that favour it least, of those that the two crystals allow. A relaxation has settled once its forces are under 0.12 eV/Å and the next step promises under 0.03 eV, or once they are under 0.35 eV/Å and two steps have gained under 0.03 eV.", "check_against_measurements": {"summary": "This method failed its comparison with measurements on such contacts. Against published barriers of 12 compound contacts on Si and Ge, half of them sputtered nitrides and most with one reading, it was 0.30 eV off (root mean square). The difference between two contacts was 0.36 eV off, which is worse than the 0.26 eV of predicting none, and had the right sign in only 7 of 18 pairs that differ by 0.2 eV or more. Three of the nitrides, including the worst miss, had an amorphous layer at the interface, which the calculation lacks, but it fails without them too. SiGe and interface energies are unchecked. So these values are this method's, and aren't known to be a real contact's.", "properties": {}}, "notes": ["every interface is clean and at 0 K; the search lets the outer 3 to 4 Å of each crystal mix, which for a reactive metal can take up most or all of the contact, as that may be only 11 Å thick", "the search is short and can miss the lowest arrangement, and the barriers have no image lowering or band bending", "the k-mesh is shifted to leave out the zone's centre, so states at a band's very edge aren't sampled; a negative barrier means that the Fermi level lies in the band, and its size is rough", "VASP supplied the band edges' small steps from the k-mesh to the true extrema, and the spin–orbit shift", "SiGe is an ordered crystal, which stands for the alloy with equal parts"], "electron_barrier_eV": 0.67, "hole_barrier_eV": 0.36, "hse06_band_gap_eV": 1.03, "interface_energy_J_per_m2": 1.44, "interface_energy_with_no_reservoir_J_per_m2": 1.61, "values_are": "means over the cells", "cells_without_a_result": 0, "barrier_standard_error_eV": 0.08, "barrier_standard_error_is": "from the 0.14 eV by which such a contact's cells usually scatter", "chemical_potentials_against_the_elements_eV": {"Si": 0.01, "Ge": 0.01, "Os": -0.35, "B": -0.17}, "cells": [{"contact_face": "(110)", "contact_strains_percent": [2.1, 0.9], "area_angstrom2": 92.2, "formula": "B80Ge54Os48Si62", "electron_barrier_eV": 0.63, "hole_barrier_eV": 0.41, "interface_energy_J_per_m2": 1.32, "rough_electron_barriers_at_the_semiconductors_upper_and_lower_faces_from_the_field_in_its_middle_eV": [0.68, 0.57], "k_mesh": [6, 2, 1], "largest_force_eV_per_angstrom": 0.055, "relaxation_settled": true, "thickest_mixed_layer_angstrom": 0.0, "contact_atoms": 128, "contact_atoms_over_3.6_angstrom_from_the_semiconductors": 80, "structure_from_the_learned_potential": {"lattice_angstrom": [[3.921, 3.921, 0.0], [-11.762, 11.762, 0.0], [-3.81, 3.298, 39.73]], "species": ["B", "B", "B", "B", "B", "B", "B", "B", "Os", "Os", "Os", "Os", "Os", "Os", "Os", "Os", "B", "B", "B", "B", "B", "B", "B", "B", "B", "B", "B", "B", "B", "B", "B", "B", "Os", "Os", "Os", "Os", "Os", "Os", "Os", "Os", "Si", "Si", "Si", "Si", "Si", "Si", "Si", "Si", "Ge", "Ge", "Ge", "Ge", "Ge", "Ge", "Si", "Si", "Si", "Si", "Si", "Si", "Ge", "Ge", "Ge", "Ge", "Ge", "Ge", "Si", "Si", "Si", "Si", "Si", "Si", "Ge", "Ge", "Ge", "Ge", "Ge", "Ge", "Si", "Si", "Si", "Si", "Si", "Si", "Ge", "Ge", "Ge", "Ge", "Ge", "Ge", "Si", "Si", "Si", "Si", "Si", "Si", "Ge", "Ge", "Ge", "Ge", "Ge", "Ge", "Si", "Si", "Si", "Si", "Si", "Si", "Ge", "Ge", "Ge", "Ge", "Ge", "Ge", "Si", "Si", "Si", "Si", "Si", "Si", "Ge", "Ge", "Ge", "Ge", "Ge", "Ge", "Si", "Si", "Si", "Si", "Si", "Si", "Ge", "Ge", "Ge", "Ge", "Ge", "Ge", "Si", "Si", "Si", "Si", "Si", "Si", "Ge", "Ge", "Ge", "Ge", "Ge", "Ge", "Si", "Si", "Si", "Si", "Si", "Si", "Os", "Os", "Os", "Os", "Os", "Os", "Os", "Os", "B", "B", "B", "B", "B", "B", "B", "B", "B", "B", "B", "B", "B", "B", "B", "B", "Os", "Os", "Os", "Os", "Os", "Os", "Os", "Os", "B", "B", "B", "B", "B", "B", "B", "B", "B", "B", "B", "B", "B", "B", "B", "B", "Os", "Os", "Os", "Os", "Os", "Os", "Os", "Os", "B", "B", "B", "B", "B", "B", "B", "B", "B", "B", "B", "B", "B", "B", "B", "B", "Os", "Os", "Os", "Os", "Os", "Os", "Os", "Os", "B", "B", "B", "B", "B", "B", "B", "B"], "cartesian_positions_angstrom": [[-8.152, 9.144, -16.297], [-5.367, 10.284, -16.292], [-8.325, 13.216, -16.272], [-11.102, 12.076, -16.264], [-5.188, 6.202, -16.24], [-2.413, 7.34, -16.224], [0.532, 4.415, -16.149], [-2.241, 3.277, -16.149], [-7.355, 11.142, -15.845], [-3.37, 11.088, -15.841], [1.454, 2.292, -15.812], [-6.324, 14.014, -15.826], [-4.388, 8.199, -15.79], [-0.421, 8.14, -15.75], [-1.429, 5.271, -15.649], [2.536, 5.247, -15.659], [-6.481, 9.201, -15.354], [-5.32, 11.956, -15.352], [-8.275, 14.887, -15.315], [-2.374, 9.025, -15.309], [-9.436, 12.116, -15.318], [-3.52, 6.246, -15.25], [0.568, 6.092, -15.162], [-0.572, 3.31, -15.167], [-7.214, 14.3, -13.854], [-7.04, 10.288, -13.86], [-4.226, 11.426, -13.847], [-4.079, 7.357, -13.807], [-10.009, 13.181, -13.8], [-1.286, 8.476, -13.776], [1.622, 5.5, -13.681], [-1.123, 4.393, -13.667], [-6.139, 8.3, -13.457], [-6.236, 12.257, -13.462], [2.521, 3.41, -13.427], [-3.296, 9.353, -13.437], [-9.155, 11.189, -13.424], [-3.238, 5.317, -13.273], [-0.412, 6.401, -13.198], [-0.315, 2.331, -13.166], [-8.164, 9.185, -12.384], [-5.309, 6.296, -12.392], [-8.296, 13.127, -12.36], [-5.359, 10.298, -12.349], [-2.525, 7.428, -12.255], [-2.322, 3.276, -12.204], [0.586, 4.261, -12.187], [-11.164, 11.82, -12.183], [-3.699, 6.042, -10.598], [0.085, 1.853, -10.549], [0.057, 5.856, -10.556], [-7.757, 14.109, -10.286], [-4.093, 10.514, -10.218], [-7.879, 9.114, -10.07], [-5.849, 5.932, -9.229], [-1.894, 1.97, -9.16], [1.974, 2.082, -9.07], [-1.863, 5.848, -9.091], [-5.903, 13.67, -8.892], [-5.921, 9.772, -8.866], [-1.931, 7.874, -7.759], [-1.924, 3.898, -7.69], [-9.791, 11.823, -7.666], [1.926, 3.992, -7.64], [-5.804, 7.759, -7.604], [-5.99, 11.739, -7.491], [-7.832, 7.825, -6.247], [-7.927, 11.769, -6.174], [0.008, 7.846, -6.295], [-3.852, 7.833, -6.253], [-0.008, 0.015, -6.27], [-0.009, 3.928, -6.242], [-7.841, 9.802, -4.852], [-7.841, 13.722, -4.852], [-3.921, 5.881, -4.852], [-3.921, 9.802, -4.852], [0.0, 1.96, -4.852], [0.0, 5.881, -4.852], [-5.881, 5.881, -3.465], [-5.881, 9.802, -3.465], [1.96, 5.881, -3.465], [-1.96, 5.881, -3.465], [-9.802, 9.802, -3.465], [1.96, 1.96, -3.465], [-5.881, 7.841, -2.079], [-5.881, 11.762, -2.079], [-1.96, 3.921, -2.079], [-1.96, 7.841, -2.079], [-9.802, 11.762, -2.079], [1.96, 3.921, -2.079], [0.0, 7.841, -0.693], [-3.921, 7.841, -0.693], [0.0, 0.0, -0.693], [0.0, 3.921, -0.693], [-3.921, 11.762, -0.693], [-7.841, 11.762, -0.693], [-3.921, 5.881, 0.693], [-3.921, 9.802, 0.693], [0.0, 1.96, 0.693], [0.0, 5.881, 0.693], [-7.841, 9.802, 0.693], [-7.841, 13.722, 0.693], [1.96, 5.881, 2.079], [-1.96, 5.881, 2.079], [-9.802, 9.802, 2.079], [1.96, 1.96, 2.079], [-5.881, 5.881, 2.079], [-5.881, 9.802, 2.079], [-1.96, 3.921, 3.465], [-1.96, 7.841, 3.465], [-9.802, 11.762, 3.465], [1.96, 3.921, 3.465], [-5.881, 7.841, 3.465], [-5.881, 11.762, 3.465], [0.0, 0.0, 4.852], [0.0, 3.921, 4.852], [-3.921, 11.762, 4.852], [-7.841, 11.762, 4.852], [0.0, 7.841, 4.852], [-3.921, 7.841, 4.852], [0.001, 1.977, 6.216], [-0.032, 5.882, 6.303], [-7.826, 9.791, 6.216], [-7.895, 13.74, 6.225], [-3.919, 5.86, 6.25], [-3.834, 9.787, 6.257], [-9.833, 9.864, 7.538], [-5.829, 9.721, 7.559], [-1.918, 1.99, 7.632], [1.91, 2.068, 7.649], [-1.88, 9.671, 7.732], [-2.043, 5.872, 7.736], [-5.928, 11.757, 8.782], [-9.917, 11.834, 8.937], [-5.714, 7.767, 9.011], [-2.009, 3.878, 9.104], [1.927, 4.019, 9.101], [-1.98, 7.752, 9.291], [-7.831, 7.855, 10.012], [-7.888, 11.796, 10.166], [-0.092, 4.516, 10.423], [0.039, 6.973, 10.454], [-0.031, 0.035, 10.524], [-3.964, 7.904, 10.749], [-7.941, 9.768, 11.283], [0.564, 2.173, 11.581], [-4.13, 10.138, 11.617], [-7.484, 13.616, 11.62], [0.274, 7.248, 12.894], [-0.774, 4.458, 12.886], [-3.7, 7.273, 13.091], [3.213, 4.234, 13.089], [-5.453, 13.088, 13.133], [-2.437, 10.072, 13.215], [-9.592, 13.103, 13.163], [-6.692, 10.152, 13.225], [-4.681, 11.007, 14.156], [-7.611, 13.948, 14.172], [0.089, 2.302, 14.178], [1.228, 5.144, 14.22], [-2.802, 5.268, 14.235], [-1.726, 8.069, 14.292], [-5.709, 8.159, 14.338], [-8.697, 11.132, 14.351], [-1.956, 3.227, 14.602], [2.108, 3.065, 14.604], [-0.793, 6.022, 14.635], [-6.68, 11.871, 14.647], [-10.798, 12.031, 14.623], [-3.716, 8.914, 14.686], [-4.819, 6.158, 14.72], [-7.808, 9.08, 14.708], [-2.49, 4.277, 16.11], [0.274, 5.434, 16.104], [-5.598, 11.297, 16.143], [0.424, 1.328, 16.108], [-8.566, 14.236, 16.117], [-2.646, 8.377, 16.189], [-5.411, 7.23, 16.212], [-8.378, 10.151, 16.197], [1.245, 3.344, 16.582], [-10.488, 11.12, 16.595], [-7.519, 8.174, 16.637], [-1.62, 2.332, 16.61], [-1.674, 6.297, 16.629], [-4.529, 5.279, 16.685], [-4.576, 9.26, 16.712], [-7.529, 12.186, 16.669], [-0.831, 4.324, 17.077], [-9.662, 13.128, 17.063], [0.326, 7.095, 17.086], [3.24, 4.147, 17.066], [-6.694, 10.195, 17.116], [-2.59, 10.043, 17.161], [-3.74, 7.276, 17.156], [-5.556, 12.969, 17.124], [-7.274, 11.254, 18.61], [1.526, 2.421, 18.556], [-1.401, 5.373, 18.586], [-4.318, 8.337, 18.655], [-8.412, 8.464, 18.62], [-11.376, 11.398, 18.569], [-2.541, 2.587, 18.574], [-5.452, 5.546, 18.654], [-6.419, 9.274, 19.07], [-9.379, 12.204, 19.019], [-0.544, 3.398, 19.044], [-3.45, 6.369, 19.134], [-6.455, 13.255, 19.094], [2.337, 4.417, 19.031], [-0.592, 7.363, 19.05], [-3.489, 10.334, 19.149], [-5.602, 11.277, 19.566], [-8.564, 14.207, 19.507], [0.263, 5.396, 19.523], [-2.645, 8.359, 19.61], [-8.384, 10.141, 19.552], [0.418, 1.31, 19.502], [-2.514, 4.26, 19.531], [-5.423, 7.222, 19.614], [-6.175, 12.34, 21.056], [2.622, 3.509, 21.0], [-0.318, 6.457, 21.028], [-3.222, 9.422, 21.117], [-7.311, 9.552, 21.058], [-10.271, 12.484, 21.002], [-1.452, 3.67, 21.018], [-4.357, 6.635, 21.11], [-5.319, 10.361, 21.527], [-8.278, 13.291, 21.47], [0.542, 4.48, 21.491], [-2.359, 7.461, 21.605], [-9.277, 10.418, 21.532], [-0.484, 1.586, 21.471], [-3.428, 4.523, 21.491], [-6.313, 7.501, 21.612], [-8.421, 8.444, 22.014], [-11.385, 11.378, 21.94], [-2.57, 2.559, 21.957], [-5.473, 5.526, 22.073], [-7.283, 11.224, 21.989], [1.517, 2.397, 21.937], [-1.429, 5.344, 21.976], [-4.331, 8.308, 22.085]]}, "structure_relaxed_in_r2scan": {"lattice_angstrom": [[3.921, 3.921, 0.0], [-11.762, 11.762, 0.0], [-3.699, 3.3, 39.716]], "species": ["B", "B", "B", "B", "B", "B", "B", "B", "Os", "Os", "Os", "Os", "Os", "Os", "Os", "Os", "B", "B", "B", "B", "B", "B", "B", "B", "B", "B", "B", "B", "B", "B", "B", "B", "Os", "Os", "Os", "Os", "Os", "Os", "Os", "Os", "Si", "Si", "Si", "Si", "Si", "Si", "Si", "Si", "Ge", "Ge", "Ge", "Ge", "Ge", "Ge", "Si", "Si", "Si", "Si", "Si", "Si", "Ge", "Ge", "Ge", "Ge", "Ge", "Ge", "Si", "Si", "Si", "Si", "Si", "Si", "Ge", "Ge", "Ge", "Ge", "Ge", "Ge", "Si", "Si", "Si", "Si", "Si", "Si", "Ge", "Ge", "Ge", "Ge", "Ge", "Ge", "Si", "Si", "Si", "Si", "Si", "Si", "Ge", "Ge", "Ge", "Ge", "Ge", "Ge", "Si", "Si", "Si", "Si", "Si", "Si", "Ge", "Ge", "Ge", "Ge", "Ge", "Ge", "Si", "Si", "Si", "Si", "Si", "Si", "Ge", "Ge", "Ge", "Ge", "Ge", "Ge", "Si", "Si", "Si", "Si", "Si", "Si", "Ge", "Ge", "Ge", "Ge", "Ge", "Ge", "Si", "Si", "Si", "Si", "Si", "Si", "Ge", "Ge", "Ge", "Ge", "Ge", "Ge", "Si", "Si", "Si", "Si", "Si", "Si", "Os", "Os", "Os", "Os", "Os", "Os", "Os", "Os", "B", "B", "B", "B", "B", "B", "B", "B", "B", "B", "B", "B", "B", "B", "B", "B", "Os", "Os", "Os", "Os", "Os", "Os", "Os", "Os", "B", "B", "B", "B", "B", "B", "B", "B", "B", "B", "B", "B", "B", "B", "B", "B", "Os", "Os", "Os", "Os", "Os", "Os", "Os", "Os", "B", "B", "B", "B", "B", "B", "B", "B", "B", "B", "B", "B", "B", "B", "B", "B", "Os", "Os", "Os", "Os", "Os", "Os", "Os", "Os", "B", "B", "B", "B", "B", "B", "B", "B"], "cartesian_positions_angstrom": [[-8.224, 9.132, -16.298], [-5.451, 10.278, -16.293], [-8.41, 13.199, -16.276], [-11.176, 12.052, -16.279], [-5.271, 6.193, -16.274], [-2.5, 7.327, -16.255], [0.416, 4.373, -16.183], [-2.324, 3.226, -16.217], [-7.436, 11.134, -15.864], [-3.449, 11.084, -15.869], [1.364, 2.27, -15.878], [-6.407, 14.005, -15.851], [-4.475, 8.187, -15.844], [-0.483, 8.143, -15.815], [-1.554, 5.194, -15.744], [2.457, 5.214, -15.699], [-6.559, 9.196, -15.347], [-5.395, 11.953, -15.343], [-8.363, 14.864, -15.32], [-2.454, 9.018, -15.338], [-9.532, 12.115, -15.316], [-3.602, 6.253, -15.29], [0.486, 6.05, -15.259], [-0.668, 3.265, -15.166], [-7.314, 14.308, -13.863], [-7.102, 10.3, -13.849], [-4.3, 11.445, -13.857], [-4.154, 7.357, -13.834], [-10.106, 13.201, -13.803], [-1.398, 8.487, -13.855], [1.502, 5.522, -13.738], [-1.261, 4.355, -13.689], [-6.213, 8.313, -13.46], [-6.327, 12.268, -13.475], [2.39, 3.403, -13.467], [-3.392, 9.355, -13.482], [-9.267, 11.19, -13.429], [-3.293, 5.267, -13.334], [-0.598, 6.445, -13.465], [-0.446, 2.343, -13.096], [-8.238, 9.193, -12.388], [-5.365, 6.276, -12.439], [-8.426, 13.15, -12.376], [-5.419, 10.313, -12.332], [-2.566, 7.421, -12.299], [-2.58, 3.226, -12.182], [0.425, 4.389, -12.266], [-11.29, 11.836, -12.191], [-3.696, 6.004, -10.645], [0.085, 1.823, -10.505], [0.327, 5.829, -10.369], [-7.746, 14.095, -10.308], [-4.061, 10.51, -10.225], [-7.86, 9.113, -10.081], [-5.848, 5.891, -9.186], [-1.753, 1.888, -8.919], [2.009, 2.072, -9.064], [-1.783, 5.858, -9.148], [-5.882, 13.68, -8.901], [-5.894, 9.77, -8.883], [-1.914, 7.836, -7.741], [-1.869, 3.934, -7.672], [-9.763, 11.812, -7.662], [1.995, 3.901, -7.531], [-5.794, 7.762, -7.608], [-5.973, 11.74, -7.51], [-7.825, 7.825, -6.254], [-7.896, 11.771, -6.173], [0.039, 7.849, -6.297], [-3.844, 7.824, -6.247], [0.055, -0.005, -6.23], [0.02, 3.936, -6.21], [-7.841, 9.802, -4.852], [-7.841, 13.722, -4.852], [-3.921, 5.881, -4.852], [-3.921, 9.802, -4.852], [0.0, 1.96, -4.852], [0.0, 5.881, -4.852], [-5.881, 5.881, -3.465], [-5.881, 9.802, -3.465], [1.96, 5.881, -3.465], [-1.96, 5.881, -3.465], [-9.802, 9.802, -3.465], [1.96, 1.96, -3.465], [-5.881, 7.841, -2.079], [-5.881, 11.762, -2.079], [-1.96, 3.921, -2.079], [-1.96, 7.841, -2.079], [-9.802, 11.762, -2.079], [1.96, 3.921, -2.079], [0.0, 7.841, -0.693], [-3.921, 7.841, -0.693], [0.0, 0.0, -0.693], [0.0, 3.921, -0.693], [-3.921, 11.762, -0.693], [-7.841, 11.762, -0.693], [-3.921, 5.881, 0.693], [-3.921, 9.802, 0.693], [0.0, 1.96, 0.693], [0.0, 5.881, 0.693], [-7.841, 9.802, 0.693], [-7.841, 13.722, 0.693], [1.96, 5.881, 2.079], [-1.96, 5.881, 2.079], [-9.802, 9.802, 2.079], [1.96, 1.96, 2.079], [-5.881, 5.881, 2.079], [-5.881, 9.802, 2.079], [-1.96, 3.921, 3.465], [-1.96, 7.841, 3.465], [-9.802, 11.762, 3.465], [1.96, 3.921, 3.465], [-5.881, 7.841, 3.465], [-5.881, 11.762, 3.465], [0.0, 0.0, 4.852], [0.0, 3.921, 4.852], [-3.921, 11.762, 4.852], [-7.841, 11.762, 4.852], [0.0, 7.841, 4.852], [-3.921, 7.841, 4.852], [-0.01, 1.978, 6.212], [-0.037, 5.885, 6.308], [-7.842, 9.79, 6.212], [-7.902, 13.743, 6.221], [-3.928, 5.865, 6.234], [-3.854, 9.791, 6.249], [-9.846, 9.853, 7.534], [-5.848, 9.723, 7.546], [-1.922, 1.994, 7.633], [1.9, 2.063, 7.639], [-1.899, 9.698, 7.702], [-2.057, 5.888, 7.712], [-5.947, 11.748, 8.773], [-9.912, 11.831, 8.924], [-5.738, 7.78, 8.998], [-2.012, 3.905, 9.082], [1.919, 4.018, 9.105], [-2.001, 7.786, 9.249], [-7.857, 7.856, 9.995], [-7.896, 11.774, 10.166], [-0.109, 4.593, 10.388], [0.023, 7.013, 10.411], [-0.006, -0.004, 10.52], [-3.981, 7.896, 10.718], [-7.929, 9.754, 11.288], [0.601, 2.13, 11.595], [-4.1, 10.131, 11.597], [-7.419, 13.579, 11.612], [0.334, 7.229, 12.854], [-0.719, 4.413, 12.846], [-3.707, 7.269, 13.054], [3.26, 4.199, 13.111], [-5.443, 13.085, 13.13], [-2.397, 10.074, 13.171], [-9.571, 13.027, 13.146], [-6.672, 10.162, 13.225], [-4.619, 10.972, 14.116], [-7.594, 13.929, 14.136], [0.092, 2.305, 14.183], [1.275, 5.116, 14.192], [-2.783, 5.263, 14.21], [-1.684, 8.026, 14.268], [-5.684, 8.152, 14.346], [-8.646, 11.123, 14.368], [-1.936, 3.206, 14.588], [2.134, 3.028, 14.597], [-0.767, 5.989, 14.603], [-6.655, 11.847, 14.633], [-10.757, 12.0, 14.624], [-3.686, 8.887, 14.653], [-4.778, 6.14, 14.687], [-7.769, 9.058, 14.688], [-2.454, 4.253, 16.085], [0.299, 5.419, 16.076], [-5.563, 11.279, 16.112], [0.47, 1.291, 16.09], [-8.534, 14.213, 16.088], [-2.618, 8.351, 16.144], [-5.366, 7.195, 16.179], [-8.314, 10.109, 16.18], [1.284, 3.326, 16.599], [-10.444, 11.087, 16.601], [-7.48, 8.137, 16.643], [-1.582, 2.312, 16.603], [-1.632, 6.275, 16.627], [-4.494, 5.261, 16.672], [-4.528, 9.237, 16.702], [-7.48, 12.163, 16.689], [-0.788, 4.309, 17.055], [-9.616, 13.112, 17.044], [0.374, 7.073, 17.066], [3.286, 4.122, 17.05], [-6.641, 10.178, 17.091], [-2.543, 10.008, 17.124], [-3.701, 7.259, 17.118], [-5.51, 12.944, 17.104], [-7.23, 11.226, 18.592], [1.565, 2.394, 18.54], [-1.359, 5.34, 18.563], [-4.283, 8.302, 18.616], [-8.387, 8.447, 18.602], [-11.346, 11.383, 18.558], [-2.514, 2.568, 18.55], [-5.429, 5.516, 18.612], [-6.375, 9.26, 19.06], [-9.337, 12.195, 19.015], [-0.505, 3.383, 19.026], [-3.417, 6.345, 19.086], [-6.417, 13.239, 19.079], [2.38, 4.4, 19.018], [-0.55, 7.344, 19.035], [-3.459, 10.306, 19.102], [-5.562, 11.269, 19.544], [-8.527, 14.204, 19.492], [0.302, 5.388, 19.502], [-2.616, 8.345, 19.565], [-8.338, 10.121, 19.522], [0.467, 1.293, 19.489], [-2.464, 4.236, 19.507], [-5.38, 7.187, 19.562], [-6.146, 12.312, 21.023], [2.659, 3.484, 20.978], [-0.278, 6.421, 20.998], [-3.198, 9.374, 21.065], [-7.296, 9.546, 21.018], [-10.254, 12.481, 20.984], [-1.434, 3.651, 20.988], [-4.35, 6.606, 21.051], [-5.291, 10.346, 21.5], [-8.248, 13.285, 21.45], [0.571, 4.456, 21.462], [-2.338, 7.423, 21.552], [-9.254, 10.402, 21.482], [-0.457, 1.569, 21.45], [-3.399, 4.498, 21.448], [-6.305, 7.464, 21.529], [-8.397, 8.446, 21.961], [-11.351, 11.38, 21.919], [-2.537, 2.553, 21.932], [-5.446, 5.502, 22.008], [-7.247, 11.212, 21.953], [1.558, 2.382, 21.926], [-1.389, 5.32, 21.944], [-4.307, 8.27, 22.023]]}}, {"contact_face": "(001)", "contact_strains_percent": [1.3, -3.5], "area_angstrom2": 92.2, "formula": "B84Ge48Os42Si46", "electron_barrier_eV": 0.69, "hole_barrier_eV": 0.34, "interface_energy_J_per_m2": 1.59, "depth_of_the_deepest_atom_whose_bonding_differs_from_the_bulks_angstrom": 4.0, "k_mesh": [6, 2, 1], "largest_force_eV_per_angstrom": 0.077, "relaxation_settled": true, "thickest_mixed_layer_angstrom": 0.0, "contact_atoms": 126, "contact_atoms_over_3.6_angstrom_from_the_semiconductors": 66, "structure_from_the_learned_potential": {"lattice_angstrom": [[3.921, 3.921, 0.0], [-11.762, 11.762, 0.0], [-4.95, 5.234, 33.704]], "species": ["Os", "Os", "Os", "Os", "Os", "Os", "Os", "B", "B", "B", "B", "B", "B", "B", "B", "B", "B", "B", "B", "B", "B", "B", "B", "B", "B", "B", "B", "B", "B", "B", "B", "B", "B", "B", "B", "Os", "Os", "Os", "Os", "Os", "Os", "Os", "Si", "Si", "Ge", "Ge", "Ge", "Ge", "Si", "Si", "Ge", "Si", "Si", "Ge", "Ge", "Ge", "Ge", "Ge", "Ge", "Si", "Si", "Si", "Si", "Si", "Si", "Ge", "Ge", "Ge", "Ge", "Ge", "Ge", "Si", "Si", "Si", "Si", "Si", "Si", "Ge", "Ge", "Ge", "Ge", "Ge", "Ge", "Si", "Si", "Si", "Si", "Si", "Si", "Ge", "Ge", "Ge", "Ge", "Ge", "Ge", "Si", "Si", "Si", "Si", "Si", "Si", "Ge", "Ge", "Ge", "Ge", "Ge", "Ge", "Si", "Si", "Si", "Si", "Si", "Si", "Ge", "Ge", "Ge", "Ge", "Ge", "Ge", "Si", "Si", "Si", "Si", "Si", "Si", "Ge", "Ge", "Ge", "Ge", "Ge", "Ge", "Ge", "Si", "Si", "Si", "Si", "Os", "Os", "Os", "Os", "Os", "Os", "Os", "B", "B", "B", "B", "B", "B", "B", "B", "B", "B", "B", "B", "B", "B", "B", "B", "B", "B", "B", "B", "B", "B", "B", "B", "B", "B", "B", "B", "Os", "Os", "Os", "Os", "Os", "Os", "Os", "Os", "Os", "Os", "Os", "Os", "Os", "Os", "B", "B", "B", "B", "B", "B", "B", "B", "B", "B", "B", "B", "B", "B", "B", "B", "B", "B", "B", "B", "B", "B", "B", "B", "B", "B", "B", "B", "Os", "Os", "Os", "Os", "Os", "Os", "Os"], "cartesian_positions_angstrom": [[-10.279, 13.092, -14.261], [-1.327, 1.902, -14.214], [-7.469, 12.552, -14.245], [-5.794, 7.51, -14.225], [-4.667, 11.98, -14.234], [-3.006, 6.96, -14.203], [-0.206, 6.384, -14.182], [-6.872, 9.162, -13.399], [0.398, 2.962, -13.36], [-0.221, 0.254, -13.353], [-9.18, 11.472, -13.377], [0.886, 4.726, -13.334], [-4.727, 5.86, -13.359], [-8.564, 14.174, -13.352], [-6.368, 10.91, -13.368], [-1.299, 8.022, -13.328], [-9.686, 9.718, -13.355], [-2.417, 3.534, -13.305], [-1.933, 5.29, -13.303], [-4.086, 8.604, -13.299], [-3.592, 10.348, -13.302], [-8.358, 8.951, -12.272], [1.724, 2.133, -12.229], [-0.434, 5.471, -12.215], [2.364, 4.967, -12.202], [-7.677, 11.679, -12.255], [-10.491, 12.258, -12.203], [-3.234, 6.093, -12.204], [-1.109, 2.741, -12.174], [0.02, 7.259, -12.155], [-5.571, 8.33, -12.181], [-6.04, 6.716, -12.177], [-7.224, 13.392, -12.208], [-4.904, 11.175, -12.182], [-2.773, 7.796, -12.172], [0.634, 3.775, -11.405], [-8.329, 15.05, -11.391], [-6.633, 9.978, -11.428], [-4.999, 5.057, -11.394], [-9.4, 10.606, -11.409], [-2.187, 4.424, -11.358], [-3.844, 9.51, -11.219], [-0.318, 1.657, -10.453], [-8.069, 8.177, -10.413], [-3.81, 7.032, -10.286], [0.123, 6.147, -10.233], [-8.033, 12.57, -10.238], [1.887, 2.582, -9.368], [-5.929, 13.412, -9.2], [-2.17, 9.655, -9.271], [-5.72, 9.74, -9.143], [-1.977, 5.932, -9.097], [-1.89, 2.116, -8.819], [-5.877, 7.704, -7.763], [-1.972, 7.875, -7.634], [-5.845, 11.665, -7.547], [-1.959, 4.084, -7.545], [-9.819, 11.746, -7.878], [1.96, 4.087, -7.464], [-7.774, 7.832, -6.259], [-7.915, 11.747, -6.303], [-0.029, 7.866, -6.233], [-3.951, 7.812, -6.28], [0.091, 0.002, -6.268], [-0.017, 3.942, -6.183], [-7.841, 9.802, -4.852], [-7.841, 13.722, -4.852], [-3.921, 5.881, -4.852], [-3.921, 9.802, -4.852], [0.0, 1.96, -4.852], [0.0, 5.881, -4.852], [-5.881, 5.881, -3.465], [-5.881, 9.802, -3.465], [1.96, 5.881, -3.465], [-1.96, 5.881, -3.465], [-9.802, 9.802, -3.465], [1.96, 1.96, -3.465], [-5.881, 7.841, -2.079], [-5.881, 11.762, -2.079], [-1.96, 3.921, -2.079], [-1.96, 7.841, -2.079], [-9.802, 11.762, -2.079], [1.96, 3.921, -2.079], [0.0, 7.841, -0.693], [-3.921, 7.841, -0.693], [0.0, 0.0, -0.693], [0.0, 3.921, -0.693], [-3.921, 11.762, -0.693], [-7.841, 11.762, -0.693], [-3.921, 5.881, 0.693], [-3.921, 9.802, 0.693], [0.0, 1.96, 0.693], [0.0, 5.881, 0.693], [-7.841, 9.802, 0.693], [-7.841, 13.722, 0.693], [1.96, 5.881, 2.079], [-1.96, 5.881, 2.079], [-9.802, 9.802, 2.079], [1.96, 1.96, 2.079], [-5.881, 5.881, 2.079], [-5.881, 9.802, 2.079], [-1.96, 3.921, 3.465], [-1.96, 7.841, 3.465], [-9.802, 11.762, 3.465], [1.96, 3.921, 3.465], [-5.881, 7.841, 3.465], [-5.881, 11.762, 3.465], [0.0, 0.0, 4.852], [0.0, 3.921, 4.852], [-3.921, 11.762, 4.852], [-7.841, 11.762, 4.852], [0.0, 7.841, 4.852], [-3.921, 7.841, 4.852], [0.003, 1.938, 6.215], [0.024, 5.868, 6.193], [-7.899, 9.808, 6.246], [-7.815, 13.747, 6.253], [-3.983, 5.866, 6.264], [-3.86, 9.82, 6.313], [-1.943, 5.798, 7.517], [1.967, 5.742, 7.576], [-9.802, 13.699, 7.582], [-5.934, 9.922, 7.585], [-9.82, 9.896, 7.745], [-1.92, 9.754, 7.866], [-1.991, 3.807, 8.818], [1.926, 3.837, 9.032], [-5.745, 8.077, 9.087], [-6.11, 11.838, 9.104], [-9.681, 11.903, 9.162], [-1.928, 7.419, 9.275], [-7.768, 9.574, 10.221], [-0.116, 3.75, 10.318], [-3.798, 9.045, 10.376], [-8.062, 14.637, 10.415], [-3.646, 4.298, 10.44], [-7.947, 12.18, 11.223], [2.154, 5.47, 11.347], [-3.46, 6.602, 11.354], [-6.325, 7.082, 11.381], [-10.738, 12.661, 11.363], [-0.657, 6.095, 11.374], [-5.174, 11.624, 11.402], [-6.208, 13.315, 12.134], [-6.895, 10.469, 12.15], [-0.043, 2.633, 12.12], [-9.665, 11.016, 12.148], [-9.02, 13.852, 12.147], [-2.844, 3.226, 12.157], [-4.567, 8.241, 12.184], [-5.208, 5.458, 12.173], [-2.391, 4.922, 12.169], [3.205, 3.803, 12.19], [-7.356, 8.768, 12.214], [-1.74, 7.74, 12.202], [0.409, 4.415, 12.191], [-4.112, 9.955, 12.235], [-8.193, 11.301, 13.276], [-7.698, 13.048, 13.279], [-1.527, 2.435, 13.277], [1.905, 4.593, 13.282], [1.27, 1.868, 13.288], [-6.032, 8.0, 13.32], [-0.914, 5.157, 13.304], [-3.222, 7.466, 13.323], [-5.423, 10.725, 13.346], [-3.724, 5.71, 13.321], [-10.978, 11.867, 13.329], [-0.424, 6.917, 13.33], [-4.921, 12.477, 13.357], [-2.61, 10.166, 13.354], [0.179, 3.501, 14.159], [-7.128, 9.655, 14.199], [-8.782, 14.69, 14.179], [-9.912, 10.215, 14.193], [-2.621, 4.065, 14.188], [-4.325, 9.082, 14.22], [-1.508, 8.552, 14.233], [-6.278, 7.14, 15.433], [-3.474, 6.58, 15.416], [-5.158, 11.609, 15.442], [-10.74, 12.744, 15.413], [-7.948, 12.176, 15.41], [2.144, 5.461, 15.394], [-0.668, 6.023, 15.407], [-4.072, 9.968, 16.295], [-5.186, 5.497, 16.29], [-6.873, 10.527, 16.292], [3.222, 3.81, 16.269], [-9.664, 11.088, 16.273], [0.425, 4.373, 16.247], [-2.377, 4.932, 16.266], [-4.563, 8.218, 16.293], [-1.754, 7.661, 16.282], [-7.364, 8.783, 16.294], [-9.028, 13.827, 16.275], [-6.239, 13.262, 16.278], [-0.065, 2.628, 16.253], [-2.865, 3.179, 16.262], [-5.4, 10.742, 17.428], [-2.599, 10.184, 17.412], [-8.195, 11.307, 17.408], [1.897, 4.586, 17.379], [-10.992, 11.87, 17.4], [-0.903, 5.146, 17.382], [-3.709, 5.697, 17.387], [-6.032, 8.015, 17.415], [-3.223, 7.454, 17.393], [-4.912, 12.488, 17.422], [1.265, 1.853, 17.396], [-7.708, 13.05, 17.402], [-1.533, 2.41, 17.381], [-0.415, 6.895, 17.386], [-4.31, 9.092, 18.269], [-1.502, 8.535, 18.259], [-7.12, 9.656, 18.28], [-8.789, 14.702, 18.264], [-9.918, 10.215, 18.26], [0.182, 3.505, 18.232], [-2.619, 4.054, 18.241]]}, "structure_relaxed_in_r2scan": {"lattice_angstrom": [[3.921, 3.921, 0.0], [-11.762, 11.762, 0.0], [-4.982, 5.305, 33.711]], "species": ["Os", "Os", "Os", "Os", "Os", "Os", "Os", "B", "B", "B", "B", "B", "B", "B", "B", "B", "B", "B", "B", "B", "B", "B", "B", "B", "B", "B", "B", "B", "B", "B", "B", "B", "B", "B", "B", "Os", "Os", "Os", "Os", "Os", "Os", "Os", "Si", "Si", "Ge", "Ge", "Ge", "Ge", "Si", "Si", "Ge", "Si", "Si", "Ge", "Ge", "Ge", "Ge", "Ge", "Ge", "Si", "Si", "Si", "Si", "Si", "Si", "Ge", "Ge", "Ge", "Ge", "Ge", "Ge", "Si", "Si", "Si", "Si", "Si", "Si", "Ge", "Ge", "Ge", "Ge", "Ge", "Ge", "Si", "Si", "Si", "Si", "Si", "Si", "Ge", "Ge", "Ge", "Ge", "Ge", "Ge", "Si", "Si", "Si", "Si", "Si", "Si", "Ge", "Ge", "Ge", "Ge", "Ge", "Ge", "Si", "Si", "Si", "Si", "Si", "Si", "Ge", "Ge", "Ge", "Ge", "Ge", "Ge", "Si", "Si", "Si", "Si", "Si", "Si", "Ge", "Ge", "Ge", "Ge", "Ge", "Ge", "Ge", "Si", "Si", "Si", "Si", "Os", "Os", "Os", "Os", "Os", "Os", "Os", "B", "B", "B", "B", "B", "B", "B", "B", "B", "B", "B", "B", "B", "B", "B", "B", "B", "B", "B", "B", "B", "B", "B", "B", "B", "B", "B", "B", "Os", "Os", "Os", "Os", "Os", "Os", "Os", "Os", "Os", "Os", "Os", "Os", "Os", "Os", "B", "B", "B", "B", "B", "B", "B", "B", "B", "B", "B", "B", "B", "B", "B", "B", "B", "B", "B", "B", "B", "B", "B", "B", "B", "B", "B", "B", "Os", "Os", "Os", "Os", "Os", "Os", "Os"], "cartesian_positions_angstrom": [[-10.27, 13.05, -14.259], [-1.313, 1.86, -14.191], [-7.444, 12.506, -14.254], [-5.766, 7.469, -14.225], [-4.643, 11.933, -14.248], [-2.982, 6.924, -14.191], [-0.189, 6.34, -14.164], [-6.818, 9.124, -13.391], [0.448, 2.931, -13.347], [-0.197, 0.199, -13.355], [-9.186, 11.43, -13.39], [0.9, 4.688, -13.313], [-4.732, 5.823, -13.346], [-8.538, 14.134, -13.35], [-6.348, 10.87, -13.352], [-1.279, 7.994, -13.31], [-9.657, 9.678, -13.367], [-2.374, 3.501, -13.316], [-1.917, 5.262, -13.301], [-4.068, 8.574, -13.304], [-3.578, 10.303, -13.298], [-8.334, 8.914, -12.318], [1.747, 2.096, -12.237], [-0.396, 5.438, -12.193], [2.405, 4.917, -12.191], [-7.648, 11.652, -12.275], [-10.462, 12.239, -12.186], [-3.221, 6.053, -12.216], [-1.082, 2.704, -12.166], [0.038, 7.231, -12.192], [-5.574, 8.288, -12.173], [-6.019, 6.669, -12.177], [-7.208, 13.35, -12.229], [-4.868, 11.143, -12.181], [-2.761, 7.754, -12.167], [0.66, 3.755, -11.388], [-8.292, 15.017, -11.39], [-6.633, 9.964, -11.412], [-4.956, 4.992, -11.368], [-9.372, 10.559, -11.419], [-2.165, 4.387, -11.367], [-3.827, 9.444, -11.261], [-0.307, 1.601, -10.445], [-8.141, 8.259, -10.419], [-3.789, 6.992, -10.304], [0.057, 6.29, -10.232], [-7.964, 12.403, -10.264], [1.945, 2.453, -9.354], [-6.024, 13.554, -9.188], [-2.205, 9.638, -9.26], [-5.666, 9.762, -9.131], [-1.982, 5.936, -9.06], [-1.928, 2.07, -8.875], [-5.874, 7.708, -7.761], [-1.975, 7.875, -7.606], [-5.814, 11.729, -7.588], [-1.97, 4.03, -7.569], [-9.876, 11.779, -7.809], [1.912, 4.037, -7.502], [-7.776, 7.841, -6.243], [-7.885, 11.751, -6.298], [-0.02, 7.865, -6.222], [-3.957, 7.809, -6.258], [0.018, 0.017, -6.237], [-0.034, 3.933, -6.181], [-7.841, 9.802, -4.852], [-7.841, 13.722, -4.852], [-3.921, 5.881, -4.852], [-3.921, 9.802, -4.852], [0.0, 1.96, -4.852], [0.0, 5.881, -4.852], [-5.881, 5.881, -3.465], [-5.881, 9.802, -3.465], [1.96, 5.881, -3.465], [-1.96, 5.881, -3.465], [-9.802, 9.802, -3.465], [1.96, 1.96, -3.465], [-5.881, 7.841, -2.079], [-5.881, 11.762, -2.079], [-1.96, 3.921, -2.079], [-1.96, 7.841, -2.079], [-9.802, 11.762, -2.079], [1.96, 3.921, -2.079], [0.0, 7.841, -0.693], [-3.921, 7.841, -0.693], [0.0, 0.0, -0.693], [0.0, 3.921, -0.693], [-3.921, 11.762, -0.693], [-7.841, 11.762, -0.693], [-3.921, 5.881, 0.693], [-3.921, 9.802, 0.693], [0.0, 1.96, 0.693], [0.0, 5.881, 0.693], [-7.841, 9.802, 0.693], [-7.841, 13.722, 0.693], [1.96, 5.881, 2.079], [-1.96, 5.881, 2.079], [-9.802, 9.802, 2.079], [1.96, 1.96, 2.079], [-5.881, 5.881, 2.079], [-5.881, 9.802, 2.079], [-1.96, 3.921, 3.465], [-1.96, 7.841, 3.465], [-9.802, 11.762, 3.465], [1.96, 3.921, 3.465], [-5.881, 7.841, 3.465], [-5.881, 11.762, 3.465], [0.0, 0.0, 4.852], [0.0, 3.921, 4.852], [-3.921, 11.762, 4.852], [-7.841, 11.762, 4.852], [0.0, 7.841, 4.852], [-3.921, 7.841, 4.852], [0.002, 1.937, 6.216], [0.036, 5.87, 6.187], [-7.892, 9.799, 6.245], [-7.817, 13.752, 6.248], [-3.941, 5.851, 6.24], [-3.889, 9.817, 6.311], [-1.916, 5.795, 7.515], [1.969, 5.748, 7.583], [-9.807, 13.683, 7.579], [-5.95, 9.849, 7.631], [-9.823, 9.883, 7.742], [-1.883, 9.712, 7.805], [-2.005, 3.81, 8.834], [1.936, 3.814, 9.038], [-5.614, 7.941, 9.082], [-6.109, 11.808, 9.087], [-9.595, 11.895, 9.167], [-1.965, 7.413, 9.28], [-7.625, 9.464, 10.214], [-0.097, 3.753, 10.294], [-3.781, 9.146, 10.376], [-8.036, 14.652, 10.42], [-3.654, 4.344, 10.434], [-7.961, 12.252, 11.257], [2.145, 5.504, 11.349], [-3.478, 6.624, 11.347], [-6.346, 7.106, 11.381], [-10.766, 12.695, 11.353], [-0.662, 6.1, 11.364], [-5.171, 11.645, 11.386], [-6.199, 13.347, 12.138], [-6.926, 10.496, 12.146], [-0.034, 2.669, 12.118], [-9.66, 11.046, 12.154], [-9.035, 13.895, 12.144], [-2.856, 3.255, 12.145], [-4.582, 8.276, 12.189], [-5.233, 5.464, 12.149], [-2.414, 4.951, 12.158], [3.196, 3.826, 12.2], [-7.367, 8.802, 12.244], [-1.749, 7.769, 12.207], [0.393, 4.427, 12.19], [-4.142, 9.97, 12.241], [-8.194, 11.336, 13.267], [-7.704, 13.069, 13.289], [-1.551, 2.456, 13.288], [1.904, 4.619, 13.281], [1.254, 1.88, 13.276], [-6.054, 8.031, 13.312], [-0.913, 5.185, 13.291], [-3.24, 7.497, 13.318], [-5.435, 10.759, 13.323], [-3.739, 5.753, 13.32], [-10.962, 11.89, 13.323], [-0.462, 6.941, 13.324], [-4.955, 12.501, 13.35], [-2.601, 10.2, 13.36], [0.17, 3.525, 14.142], [-7.138, 9.689, 14.205], [-8.796, 14.717, 14.173], [-9.926, 10.238, 14.199], [-2.632, 4.099, 14.163], [-4.339, 9.115, 14.22], [-1.515, 8.586, 14.227], [-6.285, 7.176, 15.442], [-3.492, 6.616, 15.419], [-5.158, 11.647, 15.45], [-10.747, 12.756, 15.416], [-7.941, 12.211, 15.42], [2.133, 5.484, 15.391], [-0.68, 6.048, 15.401], [-4.088, 10.0, 16.31], [-5.209, 5.525, 16.3], [-6.886, 10.558, 16.307], [3.2, 3.832, 16.28], [-9.678, 11.115, 16.291], [0.399, 4.396, 16.253], [-2.402, 4.956, 16.27], [-4.562, 8.26, 16.311], [-1.752, 7.693, 16.288], [-7.358, 8.824, 16.312], [-9.028, 13.855, 16.286], [-6.228, 13.298, 16.3], [-0.06, 2.654, 16.258], [-2.865, 3.211, 16.258], [-5.394, 10.778, 17.428], [-2.592, 10.218, 17.411], [-8.192, 11.341, 17.404], [1.89, 4.614, 17.369], [-10.994, 11.897, 17.394], [-0.906, 5.171, 17.368], [-3.706, 5.729, 17.379], [-6.049, 8.043, 17.421], [-3.242, 7.482, 17.392], [-4.933, 12.517, 17.426], [1.238, 1.874, 17.383], [-7.726, 13.079, 17.402], [-1.557, 2.431, 17.366], [-0.435, 6.914, 17.37], [-4.309, 9.125, 18.282], [-1.498, 8.559, 18.258], [-7.121, 9.692, 18.29], [-8.814, 14.729, 18.264], [-9.93, 10.255, 18.27], [0.164, 3.526, 18.23], [-2.629, 4.076, 18.235]]}}, {"contact_face": "(010)", "contact_strains_percent": [2.2, -3.8], "area_angstrom2": 92.2, "formula": "B96Ge52Os56Si55", "electron_barrier_eV": 0.7, "hole_barrier_eV": 0.34, "interface_energy_J_per_m2": 1.4, "k_mesh": [4, 2, 1], "largest_force_eV_per_angstrom": 0.106, "relaxation_settled": true, "thickest_mixed_layer_angstrom": 0.0, "contact_atoms": 152, "contact_atoms_over_3.6_angstrom_from_the_semiconductors": 104, "structure_from_the_learned_potential": {"lattice_angstrom": [[7.841, 0.0, 0.0], [0.0, 11.762, 0.0], [1.294, 2.659, 39.768]], "species": ["Os", "Os", "Os", "Os", "Os", "Os", "Os", "Os", "B", "B", "B", "B", "B", "B", "B", "B", "B", "B", "B", "B", "B", "B", "B", "B", "Os", "Os", "Os", "Os", "Os", "Os", "Os", "Os", "Si", "Si", "Si", "Si", "Si", "Si", "Si", "Ge", "Ge", "Ge", "Ge", "Ge", "Ge", "Si", "Si", "Si", "Si", "Si", "Si", "Ge", "Ge", "Ge", "Ge", "Ge", "Ge", "Si", "Si", "Si", "Si", "Si", "Si", "Ge", "Ge", "Ge", "Ge", "Ge", "Ge", "Si", "Si", "Si", "Si", "Si", "Si", "Ge", "Ge", "Ge", "Ge", "Ge", "Ge", "Si", "Si", "Si", "Si", "Si", "Si", "Ge", "Ge", "Ge", "Ge", "Ge", "Ge", "Si", "Si", "Si", "Si", "Si", "Si", "Ge", "Ge", "Ge", "Ge", "Ge", "Ge", "Si", "Si", "Si", "Si", "Si", "Si", "Ge", "Ge", "Ge", "Ge", "Ge", "Ge", "Si", "Si", "Si", "Si", "Si", "Si", "Ge", "Ge", "Ge", "Ge", "Ge", "Ge", "Si", "Si", "Si", "Si", "Si", "Si", "Ge", "Ge", "Ge", "Ge", "Os", "Os", "Os", "Os", "Os", "Os", "Os", "Os", "B", "B", "B", "B", "B", "B", "B", "B", "B", "B", "B", "B", "B", "B", "B", "B", "Os", "Os", "Os", "Os", "Os", "Os", "Os", "Os", "B", "B", "B", "B", "B", "B", "B", "B", "B", "B", "B", "B", "B", "B", "B", "B", "Os", "Os", "Os", "Os", "Os", "Os", "Os", "Os", "B", "B", "B", "B", "B", "B", "B", "B", "B", "B", "B", "B", "B", "B", "B", "B", "Os", "Os", "Os", "Os", "Os", "Os", "Os", "Os", "B", "B", "B", "B", "B", "B", "B", "B", "B", "B", "B", "B", "B", "B", "B", "B", "Os", "Os", "Os", "Os", "Os", "Os", "Os", "Os", "B", "B", "B", "B", "B", "B", "B", "B", "B", "B", "B", "B", "B", "B", "B", "B"], "cartesian_positions_angstrom": [[4.919, 7.63, -15.498], [1.002, 7.627, -15.498], [1.014, 4.689, -15.469], [4.928, 4.702, -15.454], [0.99, 10.575, -15.438], [0.995, 1.748, -15.426], [4.906, 1.751, -15.423], [4.908, 10.569, -15.428], [6.929, 7.572, -14.524], [3.009, 7.592, -14.524], [6.942, 4.732, -14.481], [6.918, 1.753, -14.45], [3.008, 1.765, -14.435], [6.904, 10.534, -14.439], [3.037, 4.763, -14.443], [2.999, 10.54, -14.421], [0.118, 3.228, -14.097], [0.107, 9.08, -14.092], [4.031, 9.081, -14.074], [0.108, 0.265, -14.056], [4.043, 3.25, -14.028], [0.3, 6.165, -14.032], [4.037, 0.265, -14.002], [4.218, 6.173, -14.013], [2.041, 8.983, -13.288], [5.978, 8.955, -13.283], [2.06, 3.31, -13.2], [6.015, 3.268, -13.179], [2.063, 0.281, -13.178], [6.008, 0.29, -13.144], [2.393, 6.217, -13.018], [6.339, 6.17, -13.016], [0.06, 4.143, -11.995], [3.977, 8.09, -11.988], [0.072, 8.094, -11.966], [0.084, 11.476, -11.849], [4.007, 3.642, -11.749], [3.988, 0.059, -11.683], [6.674, 1.853, -11.311], [1.262, 1.872, -11.221], [3.814, 5.835, -10.658], [7.751, 5.999, -10.512], [3.945, 9.831, -10.338], [0.031, 9.758, -10.231], [4.003, 1.89, -10.102], [5.779, 5.933, -9.159], [1.938, 5.918, -9.143], [6.047, 1.95, -9.023], [5.876, 9.797, -8.953], [1.985, 1.945, -8.956], [2.016, 9.793, -8.946], [5.897, 3.972, -7.718], [1.918, 3.975, -7.684], [5.85, 7.812, -7.632], [1.96, 7.807, -7.63], [5.935, 11.768, -7.611], [1.955, 11.75, -7.586], [3.944, 0.017, -6.24], [3.916, 3.923, -6.296], [3.907, 7.827, -6.231], [0.013, -0.003, -6.203], [-0.02, 3.945, -6.262], [-0.013, 7.824, -6.253], [3.921, 1.96, -4.852], [3.921, 5.881, -4.852], [3.921, 9.802, -4.852], [0.0, 1.96, -4.852], [0.0, 5.881, -4.852], [0.0, 9.802, -4.852], [5.881, 9.802, -3.465], [5.881, 1.96, -3.465], [5.881, 5.881, -3.465], [1.96, 9.802, -3.465], [1.96, 1.96, -3.465], [1.96, 5.881, -3.465], [5.881, 0.0, -2.079], [5.881, 3.921, -2.079], [5.881, 7.841, -2.079], [1.96, 0.0, -2.079], [1.96, 3.921, -2.079], [1.96, 7.841, -2.079], [0.0, 7.841, -0.693], [0.0, 0.0, -0.693], [0.0, 3.921, -0.693], [3.921, 7.841, -0.693], [3.921, 0.0, -0.693], [3.921, 3.921, -0.693], [0.0, 9.802, 0.693], [0.0, 1.96, 0.693], [0.0, 5.881, 0.693], [3.921, 9.802, 0.693], [3.921, 1.96, 0.693], [3.921, 5.881, 0.693], [1.96, 5.881, 2.079], [1.96, 9.802, 2.079], [1.96, 1.96, 2.079], [5.881, 5.881, 2.079], [5.881, 9.802, 2.079], [5.881, 1.96, 2.079], [1.96, 7.841, 3.465], [1.96, 0.0, 3.465], [1.96, 3.921, 3.465], [5.881, 7.841, 3.465], [5.881, 0.0, 3.465], [5.881, 3.921, 3.465], [3.921, 3.921, 4.852], [3.921, 7.841, 4.852], [3.921, 0.0, 4.852], [7.841, 3.921, 4.852], [7.841, 7.841, 4.852], [7.841, 0.0, 4.852], [3.815, 5.879, 6.241], [3.965, 9.772, 6.248], [3.964, 1.988, 6.247], [7.735, 5.879, 6.24], [7.886, 9.772, 6.248], [7.884, 1.988, 6.247], [1.828, 5.876, 7.638], [5.749, 5.876, 7.638], [2.015, 9.698, 7.654], [5.936, 9.698, 7.654], [2.013, 2.057, 7.65], [5.934, 2.057, 7.65], [2.275, 11.758, 8.854], [6.196, 11.759, 8.855], [1.819, 7.745, 9.149], [5.74, 7.745, 9.149], [1.823, 4.004, 9.148], [5.743, 4.004, 9.148], [4.275, 11.761, 10.31], [0.355, 11.762, 10.31], [7.631, 4.315, 10.642], [3.711, 4.315, 10.642], [3.708, 7.443, 10.644], [7.628, 7.443, 10.644], [1.342, 2.061, 11.27], [5.263, 9.702, 11.278], [1.342, 9.702, 11.278], [5.263, 2.06, 11.27], [3.447, 5.875, 12.481], [7.368, 5.875, 12.481], [3.488, 11.754, 12.62], [7.408, 11.754, 12.621], [3.364, 2.932, 12.641], [7.284, 2.932, 12.641], [7.285, 8.819, 12.644], [3.365, 8.819, 12.644], [1.497, 5.875, 13.35], [5.417, 5.875, 13.35], [1.494, 11.754, 13.493], [5.414, 11.754, 13.493], [1.414, 2.932, 13.522], [1.415, 8.815, 13.523], [5.336, 8.815, 13.523], [5.335, 2.932, 13.522], [4.315, 4.423, 13.85], [0.395, 4.423, 13.849], [0.393, 7.328, 13.853], [4.314, 7.328, 13.853], [0.381, 10.297, 13.934], [4.301, 10.297, 13.934], [0.38, 1.454, 13.932], [4.301, 1.454, 13.932], [6.215, 4.416, 14.859], [2.295, 4.416, 14.859], [2.294, 7.334, 14.864], [6.214, 7.334, 14.864], [2.291, 1.463, 14.914], [6.212, 1.463, 14.914], [2.291, 10.287, 14.917], [6.212, 10.287, 14.917], [4.307, 10.285, 15.857], [0.387, 10.285, 15.857], [4.308, 1.467, 15.856], [0.387, 1.467, 15.856], [4.31, 4.415, 15.812], [0.39, 4.415, 15.812], [4.309, 7.33, 15.814], [0.389, 7.33, 15.814], [5.37, 8.794, 16.29], [1.45, 8.794, 16.29], [5.363, 11.758, 16.311], [1.442, 11.758, 16.311], [5.373, 2.956, 16.292], [1.452, 2.956, 16.292], [5.373, 5.873, 16.275], [1.453, 5.873, 16.275], [3.466, 8.806, 17.236], [7.386, 8.806, 17.236], [3.458, 11.76, 17.253], [7.378, 11.76, 17.253], [3.467, 2.948, 17.237], [7.388, 2.948, 17.237], [3.467, 5.874, 17.223], [7.388, 5.874, 17.223], [5.372, 8.808, 18.189], [1.451, 8.808, 18.188], [5.364, 11.762, 18.203], [1.443, 11.762, 18.203], [5.373, 2.944, 18.192], [1.452, 2.944, 18.192], [5.374, 5.87, 18.181], [1.453, 5.87, 18.181], [4.286, 10.28, 18.646], [0.365, 10.28, 18.646], [4.285, 1.478, 18.653], [0.365, 1.478, 18.653], [4.288, 4.413, 18.651], [0.367, 4.413, 18.651], [4.289, 7.335, 18.643], [0.368, 7.335, 18.643], [6.194, 10.285, 19.596], [2.274, 10.286, 19.596], [6.194, 1.471, 19.606], [2.274, 1.471, 19.605], [6.196, 4.408, 19.606], [2.276, 4.408, 19.606], [6.197, 7.342, 19.594], [2.276, 7.342, 19.593], [4.286, 10.287, 20.547], [0.366, 10.287, 20.545], [4.287, 1.477, 20.557], [0.367, 1.477, 20.556], [4.289, 4.405, 20.558], [0.368, 4.405, 20.557], [4.289, 7.332, 20.544], [0.368, 7.333, 20.543], [5.365, 8.809, 20.995], [1.444, 8.809, 20.994], [5.37, 11.758, 21.005], [1.449, 11.758, 21.004], [5.37, 2.941, 21.022], [1.449, 2.941, 21.021], [5.376, 5.876, 21.017], [1.456, 5.876, 21.016], [3.46, 8.812, 21.942], [7.379, 8.812, 21.94], [3.463, 11.765, 21.952], [7.383, 11.766, 21.951], [3.463, 2.942, 21.979], [7.382, 2.943, 21.978], [3.471, 5.876, 21.971], [7.39, 5.876, 21.97], [5.367, 8.812, 22.886], [1.444, 8.811, 22.881], [5.368, 11.763, 22.905], [1.446, 11.76, 22.901], [5.366, 2.942, 22.93], [1.444, 2.943, 22.92], [5.376, 5.882, 22.926], [1.455, 5.878, 22.914], [4.308, 10.27, 23.343], [0.386, 10.268, 23.343], [4.3, 1.467, 23.378], [0.379, 1.466, 23.373], [4.302, 4.413, 23.386], [0.38, 4.411, 23.382], [4.315, 7.364, 23.372], [0.393, 7.364, 23.366]]}, "structure_relaxed_in_r2scan": {"lattice_angstrom": [[7.841, 0.0, 0.0], [0.0, 11.762, 0.0], [1.277, 2.625, 39.733]], "species": ["Os", "Os", "Os", "Os", "Os", "Os", "Os", "Os", "B", "B", "B", "B", "B", "B", "B", "B", "B", "B", "B", "B", "B", "B", "B", "B", "Os", "Os", "Os", "Os", "Os", "Os", "Os", "Os", "Si", "Si", "Si", "Si", "Si", "Si", "Si", "Ge", "Ge", "Ge", "Ge", "Ge", "Ge", "Si", "Si", "Si", "Si", "Si", "Si", "Ge", "Ge", "Ge", "Ge", "Ge", "Ge", "Si", "Si", "Si", "Si", "Si", "Si", "Ge", "Ge", "Ge", "Ge", "Ge", "Ge", "Si", "Si", "Si", "Si", "Si", "Si", "Ge", "Ge", "Ge", "Ge", "Ge", "Ge", "Si", "Si", "Si", "Si", "Si", "Si", "Ge", "Ge", "Ge", "Ge", "Ge", "Ge", "Si", "Si", "Si", "Si", "Si", "Si", "Ge", "Ge", "Ge", "Ge", "Ge", "Ge", "Si", "Si", "Si", "Si", "Si", "Si", "Ge", "Ge", "Ge", "Ge", "Ge", "Ge", "Si", "Si", "Si", "Si", "Si", "Si", "Ge", "Ge", "Ge", "Ge", "Ge", "Ge", "Si", "Si", "Si", "Si", "Si", "Si", "Ge", "Ge", "Ge", "Ge", "Os", "Os", "Os", "Os", "Os", "Os", "Os", "Os", "B", "B", "B", "B", "B", "B", "B", "B", "B", "B", "B", "B", "B", "B", "B", "B", "Os", "Os", "Os", "Os", "Os", "Os", "Os", "Os", "B", "B", "B", "B", "B", "B", "B", "B", "B", "B", "B", "B", "B", "B", "B", "B", "Os", "Os", "Os", "Os", "Os", "Os", "Os", "Os", "B", "B", "B", "B", "B", "B", "B", "B", "B", "B", "B", "B", "B", "B", "B", "B", "Os", "Os", "Os", "Os", "Os", "Os", "Os", "Os", "B", "B", "B", "B", "B", "B", "B", "B", "B", "B", "B", "B", "B", "B", "B", "B", "Os", "Os", "Os", "Os", "Os", "Os", "Os", "Os", "B", "B", "B", "B", "B", "B", "B", "B", "B", "B", "B", "B", "B", "B", "B", "B"], "cartesian_positions_angstrom": [[4.949, 7.641, -15.505], [1.028, 7.647, -15.503], [1.035, 4.731, -15.448], [4.952, 4.73, -15.431], [1.026, 10.599, -15.439], [1.03, 1.792, -15.423], [4.942, 1.79, -15.413], [4.945, 10.606, -15.428], [6.971, 7.618, -14.505], [3.048, 7.626, -14.503], [6.981, 4.773, -14.426], [6.95, 1.787, -14.428], [3.038, 1.79, -14.402], [6.938, 10.57, -14.431], [3.076, 4.782, -14.396], [3.031, 10.573, -14.41], [0.149, 3.267, -14.041], [0.144, 9.129, -14.054], [4.06, 9.124, -14.05], [0.129, 0.293, -14.021], [4.073, 3.264, -13.969], [0.331, 6.195, -13.987], [4.054, 0.296, -13.952], [4.25, 6.199, -13.972], [2.08, 9.014, -13.282], [6.007, 9.001, -13.299], [2.092, 3.331, -13.204], [6.037, 3.306, -13.181], [2.074, 0.29, -13.191], [6.016, 0.306, -13.169], [2.331, 6.251, -13.025], [6.272, 6.234, -13.021], [0.099, 3.995, -11.883], [4.047, 8.038, -12.008], [0.106, 8.081, -11.987], [0.088, 11.52, -11.814], [4.04, 3.61, -11.706], [4.009, 0.059, -11.674], [6.677, 1.839, -11.306], [1.297, 1.848, -11.228], [3.79, 5.789, -10.68], [7.713, 5.936, -10.535], [3.894, 9.812, -10.375], [-0.022, 9.748, -10.24], [4.01, 1.856, -10.059], [5.75, 5.922, -9.134], [1.908, 5.915, -9.136], [6.071, 1.935, -9.019], [5.83, 9.773, -8.954], [1.979, 1.936, -8.95], [1.978, 9.771, -8.951], [5.891, 3.958, -7.707], [1.908, 3.974, -7.68], [5.844, 7.803, -7.622], [1.953, 7.798, -7.625], [5.925, 11.75, -7.617], [1.94, 11.732, -7.592], [3.936, 0.017, -6.246], [3.912, 3.916, -6.292], [3.904, 7.825, -6.225], [0.004, -0.011, -6.206], [-0.023, 3.943, -6.254], [-0.016, 7.822, -6.246], [3.921, 1.96, -4.852], [3.921, 5.881, -4.852], [3.921, 9.802, -4.852], [0.0, 1.96, -4.852], [0.0, 5.881, -4.852], [0.0, 9.802, -4.852], [5.881, 9.802, -3.465], [5.881, 1.96, -3.465], [5.881, 5.881, -3.465], [1.96, 9.802, -3.465], [1.96, 1.96, -3.465], [1.96, 5.881, -3.465], [5.881, 0.0, -2.079], [5.881, 3.921, -2.079], [5.881, 7.841, -2.079], [1.96, 0.0, -2.079], [1.96, 3.921, -2.079], [1.96, 7.841, -2.079], [0.0, 7.841, -0.693], [0.0, 0.0, -0.693], [0.0, 3.921, -0.693], [3.921, 7.841, -0.693], [3.921, 0.0, -0.693], [3.921, 3.921, -0.693], [0.0, 9.802, 0.693], [0.0, 1.96, 0.693], [0.0, 5.881, 0.693], [3.921, 9.802, 0.693], [3.921, 1.96, 0.693], [3.921, 5.881, 0.693], [1.96, 5.881, 2.079], [1.96, 9.802, 2.079], [1.96, 1.96, 2.079], [5.881, 5.881, 2.079], [5.881, 9.802, 2.079], [5.881, 1.96, 2.079], [1.96, 7.841, 3.465], [1.96, 0.0, 3.465], [1.96, 3.921, 3.465], [5.881, 7.841, 3.465], [5.881, 0.0, 3.465], [5.881, 3.921, 3.465], [3.921, 3.921, 4.852], [3.921, 7.841, 4.852], [3.921, 0.0, 4.852], [7.841, 3.921, 4.852], [7.841, 7.841, 4.852], [7.841, 0.0, 4.852], [3.823, 5.881, 6.25], [3.951, 9.771, 6.241], [3.951, 1.99, 6.239], [7.744, 5.881, 6.25], [7.872, 9.771, 6.241], [7.872, 1.99, 6.239], [1.838, 5.884, 7.648], [5.758, 5.884, 7.648], [1.999, 9.704, 7.631], [5.919, 9.704, 7.631], [1.999, 2.056, 7.627], [5.919, 2.056, 7.626], [2.216, 11.762, 8.825], [6.135, 11.762, 8.824], [1.843, 7.764, 9.156], [5.764, 7.764, 9.156], [1.847, 3.997, 9.15], [5.767, 3.997, 9.149], [4.198, 11.773, 10.3], [0.276, 11.775, 10.297], [7.654, 4.286, 10.646], [3.733, 4.288, 10.647], [3.733, 7.477, 10.651], [7.655, 7.479, 10.649], [1.351, 2.027, 11.293], [5.273, 9.767, 11.316], [1.352, 9.774, 11.318], [5.273, 2.03, 11.292], [3.432, 5.877, 12.487], [7.354, 5.878, 12.484], [3.449, 11.748, 12.653], [7.373, 11.749, 12.652], [3.36, 2.917, 12.678], [7.28, 2.918, 12.679], [7.284, 8.828, 12.686], [3.363, 8.827, 12.688], [1.5, 5.872, 13.321], [5.423, 5.872, 13.321], [1.496, 11.756, 13.486], [5.417, 11.756, 13.484], [1.417, 2.95, 13.514], [1.422, 8.795, 13.52], [5.343, 8.795, 13.519], [5.338, 2.95, 13.513], [4.326, 4.428, 13.852], [0.405, 4.428, 13.853], [0.407, 7.317, 13.857], [4.329, 7.316, 13.856], [0.397, 10.296, 13.948], [4.318, 10.297, 13.947], [0.395, 1.452, 13.939], [4.316, 1.451, 13.938], [6.22, 4.427, 14.877], [2.299, 4.425, 14.877], [2.303, 7.311, 14.879], [6.223, 7.313, 14.88], [2.299, 1.478, 14.936], [6.22, 1.477, 14.935], [2.302, 10.278, 14.943], [6.222, 10.278, 14.941], [4.314, 10.285, 15.863], [0.392, 10.285, 15.864], [4.314, 1.467, 15.859], [0.392, 1.467, 15.859], [4.311, 4.425, 15.808], [0.39, 4.424, 15.808], [4.313, 7.319, 15.81], [0.392, 7.319, 15.811], [5.374, 8.789, 16.297], [1.452, 8.789, 16.298], [5.369, 11.76, 16.329], [1.447, 11.76, 16.33], [5.376, 2.958, 16.298], [1.455, 2.958, 16.299], [5.373, 5.869, 16.29], [1.452, 5.868, 16.29], [3.465, 8.8, 17.249], [7.386, 8.801, 17.251], [3.46, 11.757, 17.269], [7.382, 11.758, 17.272], [3.466, 2.952, 17.252], [7.387, 2.949, 17.253], [3.466, 5.875, 17.245], [7.386, 5.871, 17.244], [5.372, 8.8, 18.18], [1.453, 8.8, 18.181], [5.368, 11.76, 18.198], [1.45, 11.76, 18.199], [5.378, 2.949, 18.188], [1.457, 2.949, 18.188], [5.376, 5.871, 18.178], [1.454, 5.87, 18.178], [4.295, 10.275, 18.651], [0.376, 10.275, 18.652], [4.301, 1.478, 18.657], [0.381, 1.477, 18.658], [4.302, 4.412, 18.658], [0.381, 4.411, 18.659], [4.3, 7.335, 18.653], [0.379, 7.335, 18.652], [6.214, 10.277, 19.578], [2.294, 10.281, 19.583], [6.217, 1.478, 19.603], [2.296, 1.478, 19.604], [6.214, 4.411, 19.608], [2.294, 4.409, 19.608], [6.213, 7.326, 19.583], [2.294, 7.327, 19.582], [4.302, 10.28, 20.535], [0.376, 10.282, 20.534], [4.304, 1.476, 20.545], [0.383, 1.476, 20.543], [4.303, 4.409, 20.548], [0.38, 4.41, 20.548], [4.304, 7.336, 20.534], [0.382, 7.339, 20.533], [5.369, 8.803, 20.996], [1.447, 8.804, 20.995], [5.378, 11.753, 20.999], [1.456, 11.754, 20.998], [5.377, 2.943, 21.023], [1.456, 2.943, 21.022], [5.379, 5.88, 21.018], [1.459, 5.881, 21.015], [3.469, 8.804, 21.941], [7.388, 8.814, 21.941], [3.47, 11.761, 21.935], [7.391, 11.764, 21.935], [3.466, 2.948, 21.949], [7.386, 2.939, 21.947], [3.471, 5.875, 21.958], [7.39, 5.88, 21.954], [5.377, 8.802, 22.854], [1.459, 8.806, 22.85], [5.38, 11.761, 22.881], [1.459, 11.759, 22.877], [5.37, 2.946, 22.909], [1.451, 2.944, 22.902], [5.38, 5.886, 22.921], [1.458, 5.886, 22.907], [4.314, 10.26, 23.334], [0.394, 10.261, 23.334], [4.314, 1.467, 23.362], [0.392, 1.465, 23.358], [4.312, 4.411, 23.38], [0.391, 4.41, 23.372], [4.32, 7.367, 23.385], [0.396, 7.372, 23.376]]}}], "notes_on_the_results": {"notes": ["the search could add or remove atoms at the chemical potentials given, as if from a reservoir, and the interface energy includes what that gained; had the two crystals been their only source, with pure elements left over, the same cells would give 1.61 J/m², or less if those elements reacted in turn"]}, "run_times": ["structure search with the learned potential PET-MAD, 6 runs (110 to 259 atoms): 761 to 1,413 s each on 16 vCPUs (AMD EPYC).", "r²SCAN relaxation in our DFT code, 3 runs (220 to 259 atoms): 361 to 1,364 s each on 16 vCPUs (AMD EPYC).", "r²SCAN single point in our DFT code (244 atoms): 489 s on 60 vCPUs (AMD EPYC).", "r²SCAN single point in our DFT code (220 atoms): 320 s on 16 vCPUs (Intel Xeon).", "r²SCAN single point in our DFT code (259 atoms): 146 s on 60 vCPUs (AMD EPYC)."]}